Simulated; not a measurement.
{"formula": "Ta3Si", "space_group": "P4_2/n", "property": "barrier to an atom's migration", "of": {"atom": "Ta", "mechanism": "interstitial", "path": "the easiest that leads in all three directions"}, "method": {"name": "r²SCAN in a supercell, on paths from nudged elastic bands in the learned potential PET-MAD", "program": "The DFT code, with UPET 0.3.1 and ASE 3.30 for the paths", "known_error": ""}, "notes": ["The barrier is the least energy, above the lowest form of one isolated interstitial, at which the hops that were found join into one network in three directions. The energy to make the interstitial, its binding to other defects, and zero-point motion are left out.", "The supercell has 64 atoms and repeats every 10.4 Å, with the crystal's lattice held. The interstitial is neutral, since the crystal is a metal.", "The potential's own figures and the hops' lengths come from structures that the learned potential PET-MAD relaxed and DFT didn't. The potential was trained on r²SCAN.", "An element's sites are numbered in the order in which the structure lists them.", "The search follows a limited number of forms and hops, and can miss a lower path.", "Fixed settings of the search for hops, unless a run says otherwise: BFGS relaxes the defect's forms to 0.015 eV/Å or for 150 steps, whichever comes first. Each hop is first relaxed halfway along, in up to 5 of the roomiest ways past the atoms in between. Only hops that may bear on a barrier, and a few more, get a band, by one of those ways. Another way gets one only if its middle lies below that band's top, so a lower way can be missed. A band starts with 5 to 9 images between its ends, and has springs of 1 eV/Å² and the improved tangent. FIRE moves it to 0.3 eV/Å or for 25 steps, and then, with its top image climbing and looser limits for the others, to 0.04 eV/Å or for 80 steps. A band that passes a resting place is split there. A top image that hasn't settled is then moved on its own, by BFGS. A hop is given up if its ends relax to other places, if over 0.12 eV/Å is left on its top image, or if an atom jumps over 2.2 Å between images. In a larger cell BFGS relaxes each form and saddle to 0.01 eV/Å or for 110 steps, with a saddle kept from moving along its unstable mode, or along its band if none is found. It counts as lost there if its fastest atom's distance to one of its 4 nearest neighbours changes by over 0.3 Å. Any band still running 120 minutes into the search is stopped, and so is any relaxation at 180 minutes.", "Fixed settings of the denser bands in PET-MAD: up to 12 hops that still have no saddle, and may decide the easiest path or the barrier that was asked for, get such bands from two starts, and keep the lower. Those have 7 to 35 images between their ends, whatever number the run has set, and springs of 5 eV/Å². FIRE moves them whole for up to 250 steps, and only then do their top images climb, by BFGS. They are given up 220 minutes into the search, and in this potential the search's other two limits on time are 180 minutes longer than usual.", "Fixed settings of DFT's correction of a hop: it takes up to 10 quasi-Newton steps, which start from the potential's force constants and move no atom over 0.2 Å. They end once the next is predicted to change the energy by under 0.02 eV, or 0.06 after the last that is allowed, and that change is added. A saddle whose first forces reach 0.15 eV/Å (rms) is also tested by a step off it, if any step is left.", "The values leave out spin–orbit coupling."], "caution": "Some of these results are doubtful; see the notes after them.", "values": {"barrier_in_all_three_directions_eV": 1.0, "hops_calculated_in_DFT": [{"between": "form A and form A", "atoms_move_by_Å": [2.22, 1.84, 1.67, 0.83], "saddle_above_the_lowest_form_eV": 1.0}], "neighbours_of_the_atom_that_moves_farthest": {"at_the_limiting_saddle": "4 Ta at 2.29 to 2.63 Å and 3 Si at 2.54 to 2.84 Å", "nearest_other_atom_there": "Ta at 2.88 Å"}, "by_the_learned_potential_alone": {"barrier_in_all_three_directions_without_size_correction_eV": 1.17, "energies_along_the_limiting_hop_without_size_correction_eV": [0.02, 0.39, 0.98, 1.17, 0.85, 0.28, 0.03], "limiting_hop_bows_by_Å": 0.5}}, "structure": {"origin_choice": 2, "cell": {"a": 10.168, "c": 5.194}, "sites": [["Ta", "8g", 0.0364, 0.563, 0.2357], ["Ta", "8g", 0.104, 0.2312, 0.0244], ["Ta", "8g", 0.1495, 0.6641, 0.7188], ["Si", "8g", 0.045, 0.2194, 0.5308]], "relaxed_in": "r²SCAN", "starting_structure": "a calculated one from the Materials Project"}, "ground_state": {"method": "r²SCAN", "program": "dft", "energy_above_hull_meV_per_atom": 0, "magnetic_order": "none"}, "notes_on_the_results": {"notes": ["As the potential relaxes it in this supercell, without DFT, the interstitial can rest in several forms. Form A is a pair of Ta atoms 2.49 Å apart, in place of one on a site of Ta1. Form B, which is 0.68 eV higher, is at (0.75, 0.25, 0.02), with 4 Ta at 2.42 Å and 2 Si at 2.91 Å.", "The path also needs 1 other kind of hop, with a lower saddle, which this calculation left to the potential.", "The barrier isn't corrected for the strain between the defect and its periodic copies, which is often worth 0.1 eV. The potential's correction, from a cell of 256 atoms (17.7 Å), wasn't applied, since its energies shift there against each other by up to 0.19 eV, which is more than strain would explain, so the cell's size may matter more than usual. The potential's own barrier is about the same in both cells, at 1.17 and 1.16 eV.", "On the potential's interstitial and saddle, r²SCAN found forces of 0.20 eV/Å (rms). Relaxing them in r²SCAN moved atoms by up to 0.17 Å. That took 2 steps for the interstitial and 3 steps for the saddle.", "Of 27 candidate hops, the potential has a finished band for 20. The search dropped 1 of the 27 beforehand, for lying over about 5 eV halfway or for sliding to another resting place. With no correction for the cell's size, it has the limiting hop's top at 1.17 eV. The lowest hops that this calculation left to the potential are one from form A to form A, in which 4 atoms move together, by 2.01, 1.84, 0.83 and 0.83 Å, with its top at 0.57 eV; one from form A to form B, in which 2 atoms move together, by 1.61 and 0.83 Å, at 0.76 eV; one from form A to form A, in which 3 atoms move together, by 3.32, 0.83 and 0.83 Å, at 1.05 eV. Those with no finished band include one from form B to form B, of 2.60 Å along c, whose roughly relaxed middle lies at 0.78 eV.", "No barrier is given for the easiest path, since DFT didn't settle the saddle in 10 steps from the learned potential's structure.", "In the supercell the potential has 0.57 eV for the saddle that limits its own easiest path, and on the same structures, with no atom moved, a second potential, PET-OMat, has 0.41 eV.", "The remaining notes are on the crystal's structure and ground state.", "Learned potentials relaxed some other structures of this formula and put them higher, and DFT didn't calculate them, so one may still be lower."]}, "run_times": {"this_property": ["The learned potential PET-MAD, relaxations and nudged elastic bands for an interstitial's hops, then single points of the smaller cell in PET-OMat (65 atoms, at least 20 paths, minima and saddles relaxed again with 257 atoms): 4.1 h on 16 vCPUs (AMD EPYC).", "The learned potential PET-MAD, finite-difference Hessian to precondition DFT's steps, 2 runs (65 atoms): 50 to 57 s each on 4 vCPUs (Intel Xeon).", "r²SCAN single point, 8 runs (65 atoms, 45 k-points): 60 s to 2.9 min each on 16 vCPUs, summing to 13 min.", "Together these used 69 vCPU-hours."]}}